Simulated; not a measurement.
{"formula": "Cu2NiSn3S8", "space_group": "R-3m", "property": "band gap and magnetic moments under pressure", "method": {"name": "r²SCAN, from cells of slightly less and more volume with the shape and atoms relaxed, at 0 K", "program": "dft", "known_error": "In our tests of r²SCAN on nine mostly stiff crystals without moments, the gap's dE/d ln V was on average 1.0 eV from the measured one and its dE/dP 7 meV per GPa, though a soft crystal's error per GPa can be many times that, and those tests say nothing of a magnet's slopes."}, "notes": ["The slopes leave out spin–orbit coupling, which can change them.", "The remaining notes are on the crystal's structure and ground state.", "r²SCAN can choose the wrong magnetic order, or give one to a crystal that really has none."], "caution": "Some of these results are doubtful; see the notes after them.", "structure": {"cell": {"a": 7.336, "c": 17.683}, "sites": [["Cu", "6c", 0, 0, 0.3849], ["Ni", "3a", 0, 0, 0], ["Sn", "9d", 0.5, 0, 0.5], ["S", "6c", 0, 0, 0.2516], ["S", "18h", 0.1569, 0.8431, 0.0811]], "relaxed_in": "r²SCAN", "starting_structure": "a calculated one from the Materials Project"}, "values": {"gap_slope_with_pressure_meV_per_GPa": -3.8, "gap_slope_with_log_volume_eV": 0.32, "least_direct_gap_slope_with_log_volume_eV": 0.28, "log_moment_slope_with_log_volume": 0.08, "hydrostatic_bulk_modulus_GPa": 82.5}, "ground_state": {"method": "r²SCAN", "program": "dft", "energy_above_hull_meV_per_atom": 0, "band_gap_eV": 0.64, "band_gap_with_spin_orbit_eV": 0.64, "magnetic_order": "antiferromagnetic"}, "notes_on_the_results": {"notes": ["With 2% less and more volume (steps of 0.02 in ln V), and the shape and atoms relaxed, in the same magnetic order, the pressure changes by +1.73 and −1.57 GPa, which is a bulk modulus of 82.5 GPa. Each 1% of volume changes a by 0.32% and c by 0.36%.", "The r²SCAN gap changes by −5 meV when squeezed and by +7 meV when stretched, so dE/d ln V is 0.32 eV and dE/dP is −3.8 meV per GPa.", "The least direct gap changes by −4 meV when squeezed and by +7 meV when stretched, so its dE/d ln V is 0.28 eV and its dE/dP is −3.3 meV per GPa.", "The integral of the spin density's size, which is 0.15 μB per atom, changes by −0.18% when squeezed and by +0.15% when stretched, so d ln m/d ln V is 0.08.", "A slope of under 1 eV in the volume is within the method's error, so even its sign is unsure.", "The remaining notes are on the crystal's structure and ground state.", "Without a U, the gap in r²SCAN of a compound with moments on an open d shell can be several times too narrow."]}, "run_times": {"this_property": ["r²SCAN relaxation in a fixed cell, 7 runs (28 atoms, 72 k-points, spin-polarised): from 33 s (3 steps) to 75 s (1 step) on 16 vCPUs, summing to 6.6 min.", "r²SCAN single point with band energies, 3 runs (28 atoms, 72 k-points, bands at 39 k-points, spin-polarised): 41 to 46 s each on 16 vCPUs (AMD EPYC), summing to 2.1 min.", "Together these used 2.3 vCPU-hours."]}}